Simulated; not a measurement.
{"formula": "MgPd4Sb", "space_group": "C2/m", "property": "plasma frequency and Fermi velocity", "method": {"name": "r²SCAN", "program": "The DFT code and BoltzTraP2 26.3.1", "known_error": "In our tests on 28 metals, its plasma frequencies missed the measured ones by 13% in the median and were mostly too high, most of all in the magnets Fe and FeSn, at 1.7 and 2.6 times the measured."}, "notes": ["BoltzTraP2 interpolated the bands from 11827 irreducible k-points. The sums over the Fermi surface are at 300 K, without spin–orbit coupling. The plasma frequency is Drude's, unscreened. All electrons are taken to have one mean free path λ, which isn't calculated. Correlations that make electrons heavier are left out."], "values": {"plasma_frequency_eV": 5.62, "rms_fermi_velocity_1e5_m_per_s": 6.71, "resistivity_times_mean_free_path_1e-16_ohm_m2": 11.2, "lowest_plasma_frequency_eV": 4.8, "highest_plasma_frequency_eV": 6.45, "resistivity_times_mean_free_path_along_best_axis_1e-16_ohm_m2": 8.96, "resistivity_times_mean_free_path_along_worst_axis_1e-16_ohm_m2": 13.8}, "structure": {"cell": {"a": 9.33, "b": 3.705, "c": 5.914, "beta": 108.83}, "sites": [["Mg", "2a", 0, 0, 0], ["Pd", "4i", 0.3346, 0, 0.1685], ["Pd", "4i", 0.3417, 0, 0.6726], ["Sb", "2c", 0, 0, 0.5]], "relaxed_in": "r²SCAN", "starting_structure": "a calculated one from the Alexandria database"}, "ground_state": {"method": "r²SCAN", "program": "dft", "energy_above_hull_meV_per_atom": 85, "magnetic_order": "none"}, "notes_on_the_results": {"notes": ["The plasma frequency is 6.45 eV along b, 5.47 at 4° from the normal to the bc plane and 4.80 at 4° from c, with a root mean square of 5.62. On their own k-mesh, these sums have 0.43 states per eV and atom at the Fermi level.", "The resistivity times λ is 8.96 × 10⁻¹⁶ Ω m² along b, 12.1 at 6° from the normal to the bc plane and 13.8 at 6° from c, with a harmonic mean of 11.2."]}, "run_times": {"this_property": ["r²SCAN single point with band energies (6 atoms, 525 k-points, bands at 218 k-points): 40 s on 4 vCPUs (Intel Xeon).", "r²SCAN single point with band energies, 17 runs (6 atoms, 525 k-points): from 11 s (bands at 320 k-points) to 73 s (bands at 1,513 k-points) on 16 vCPUs (Intel Xeon), summing to 6.7 min.", "BoltzTraP2, band interpolation and Boltzmann transport, 3 runs (6 atoms, 5 bands): from 10 s (218 irreducible k-points) to 20 s (1,513 irreducible k-points) on 4 vCPUs (Intel Xeon), summing to 40 s.", "BoltzTraP2, band interpolation and Boltzmann transport, 2 runs (6 atoms, 5 bands): 51 s (4,338 irreducible k-points) and 7.3 min (11,827 irreducible k-points) on 32 vCPUs.", "Together these used 6.2 vCPU-hours."]}}